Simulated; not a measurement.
{"formula": "CoZn", "space_group": "P4/mmm", "property": "altermagnetism and spin splitting", "method": {"name": "r²SCAN", "program": "dft", "known_error": "Its classing of a given order agreed with a second analysis for all 137 antiferromagnets in our tests, so it is as sure as the calculated order and structure."}, "notes": ["The remaining notes are on the crystal's structure and ground state.", "r²SCAN puts the magnetic metals Cr, Fe and Co too low in energy beside many of their compounds, so one that has been made can seem unstable, most of all where that element is among its competing phases.", "r²SCAN can give a metal moments that are too large, or that the real one lacks, and can choose the wrong order."], "caution": "The crystal's structure or ground state is in some doubt; see the notes after the results.", "values": {"is_altermagnet": false, "largest_spin_moment_within_a_sphere_μB": 1.82}, "structure": {"cell": {"a": 2.513, "c": 3.815}, "sites": [["Co", "1a", 0, 0, 0], ["Zn", "1d", 0.5, 0.5, 0.5]], "relaxed_in": "r²SCAN", "starting_structure": "a calculated one from the Alexandria database"}, "ground_state": {"method": "r²SCAN", "program": "dft", "energy_above_hull_meV_per_atom": 71, "magnetic_order": "antiferromagnetic"}, "notes_on_the_results": {"notes": ["In the calculated order, spins are parallel out to 3.55 Å, and opposed in all of the Co–Co pairs at 3.82 Å and in all at 4.57 Å. The real crystal's pattern can be another.", "It isn't an altermagnet, since a translation takes one spin's atoms to the other's, which makes the two spins' bands the same at every k-point. None of the orders that were searched is one.", "The remaining notes are on the crystal's structure and ground state.", "Another structure of this formula, one from Alexandria in space group P4/nmm, lies 9 meV per atom below the crystal."]}}